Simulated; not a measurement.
{"subject": "Segregation of Ag in place of Ni to the Σ3 (111)[1-10] symmetric tilt boundary of NiAl (CsCl type)", "series": ["Guests in place of Ni at the Σ3 (111)[1-10] symmetric tilt boundary of NiAl (CsCl type), in which the guest changes", "Ag in place of Ni at the grain boundaries of NiAl (CsCl type), in which the boundary changes"], "method": "Plane-wave PAW r²SCAN, at a cutoff of 480 eV, with no spin–orbit coupling, zero-point energy or entropy. The periodic cell has 128 sites and one guest for every 0.57 nm² of the boundary, 8.1 Å from its images. Its size is fixed, and its second boundary, whose atoms are held, is 13.6 Å away. The learned potential PET-MAD proposed forms at the boundary from 20 starts. r²SCAN relaxed 2 of those forms, mostly the likeliest to be lowest. The perfect crystal, in a cell of 128 sites, was searched likewise. Throughout, the perfect crystal included, the guest replaces one Ni atom. It may prefer another sort of site, which isn't compared here. A guest beside a vacancy wasn't tried, and a large one may lie lower there. Relaxations ran to 0.015 eV/Å, looser than the program's default, on 6 k-points with a Gaussian smearing of 0.25 eV. Each energy is a single point on 35 k-points, at a smearing of 0.15 eV, with a search for lower electronic states, extrapolated to no smearing. In those the program solves a few k-points and interpolates to the rest, which isn't its default, and the search's trials take a coarser mesh. The other cells' meshes are about as dense. The other methods are such single points on r²SCAN's lowest structures, scaled to their own volume of NiAl: PBEsol (360 eV, lengths × 0.9993) and RPBE (360 eV, lengths × 1.0186). Neighbours are an element's atoms up to 1.25 times as far as its nearest. A segregation energy is a form's energy less that of the guest's lowest form in the perfect crystal, so a negative one means that the boundary binds it. Whether the guest would dissolve or precipitate isn't tested.", "known_errors": "In our tests on 6 cases in conducting compounds, twice the area moved the lowest segregation energy by 0.03 eV on average (3% of the mean size, and at most 0.05 eV), and the change in the work of separation by 0.02 eV on average (2% of the mean size, and at most 0.03 eV). Harder searches on other potentials found a form over 0.05 eV lower, in the bulk or at the boundary, in 1 of 20 random cases, and on the faces in 1 of 20. The wider cells were of NiAl, RuAl and TiN, the searches were in those, ZrN and TaN, and neither had a silicide or an antisite.", "lab_check": "Too few measurements could be compared to pass or fail our segregation energies in conducting compounds. Against the only one, a loosely measured free energy in NiAl, r²SCAN bound the guest too strongly, by 438% of the measured size.", "clean_boundary": {"method": "r²SCAN", "crystal": "CsCl type", "sigma": 3, "disorientation_deg": 60.0, "energy_J_m2": 0.834, "excess_volume_A": 0.34, "work_of_separation_J_m2": 3.69, "roomiest_hole_radius_A": 1.94, "roomiest_hole_radius_in_the_bulk_A": 1.6, "repeat_in_coincidence_cells": 1, "found_by": "A search of 665 trials on interatomic potentials, ranked by the learned PET-MAD, varied the grains' slide, the boundary's number of atoms and its repeat, at the crystal's composition. r²SCAN relaxed the lowest candidates, and this is the lowest of those that ended soundly, or the simplest that ties with it."}, "in_the_perfect_crystal": [{"form": "in place of Ni", "r²SCAN": {"site_without_the_guest": {"neighbours": "8 Al at a mean 2.48 Å and 6 Ni at a mean 2.86 Å", "Voronoi_volume_A3": 11.7}, "guest_to_neighbours_A": {"Al": [2.59, 2.59, 2.59, 2.59, 2.59, 2.59, 2.59, 2.59], "Ni": [2.88, 2.88, 2.88, 2.88, 2.88, 2.88]}, "guest_Voronoi_volume_A3": 12.9, "largest_move_of_the_host_A": 0.11, "guest_Bader_charge_e": -1.66}}], "at_the_boundary": [{"form": "in place of Ni, 1.2 Å from the plane", "such_places_per_nm2": 14.08, "r²SCAN": {"site_without_the_guest": {"neighbours": "7 Al at a mean 2.49 Å and 4 Ni at a mean 2.63 Å", "Voronoi_volume_A3": 11.8}, "guest_to_neighbours_A": {"Ni": [2.43, 2.77, 2.77, 2.77], "Al": [2.51, 2.54, 2.54, 2.54, 2.73, 2.73, 2.73]}, "guest_Voronoi_volume_A3": 13.5, "largest_move_of_the_host_A": 0.15, "guest_Bader_charge_e": -1.73, "segregation_energy_eV": -0.32}}, {"form": "in place of Ni, 2.6 Å from the plane", "such_places_per_nm2": 14.08, "r²SCAN": {"site_without_the_guest": {"neighbours": "8 Al at a mean 2.51 Å and 6 Ni at a mean 2.81 Å", "Voronoi_volume_A3": 11.9}, "guest_to_neighbours_A": {"Al": [2.58, 2.58, 2.58, 2.62, 2.62, 2.62, 2.62, 2.69], "Ni": [2.75, 2.75, 2.75, 2.89, 2.89, 2.89]}, "guest_Voronoi_volume_A3": 13.0, "largest_move_of_the_host_A": 0.12, "guest_Bader_charge_e": -1.46, "segregation_energy_eV": -0.13}}], "lowest_form": {"segregation_energy_eV": {"r²SCAN": -0.32, "PBEsol": -0.28, "RPBE": -0.27}, "agreement": "The methods agree on the sign. In r²SCAN, PBEsol and RPBE the boundary binds the guest. They span 0.05 eV, or 16% of the largest."}, "cohesion": {"method": "The cell is parted at the weakest cut that was found for the clean boundary (others may be as weak) by 13 Å of vacuum, with a dipole correction, and relaxed. The change in the work of separation is the guest's energy on the faces less that in its lowest form at the boundary (Rice and Wang's measure), so a positive one strengthens it and a negative one embrittles it. This is ideal brittle parting, with no plasticity, and it matters only as far as the guest gathers there. r²SCAN relaxed 3 of the potential's forms on the faces.", "lab_check": "Too few measurements could be compared to pass or fail our changes to cohesion in conducting compounds. r²SCAN had the right sign for 0 of 2 guests that mechanical tests find to strengthen NiAl's boundaries, or for 2 of 2 with the guest left where the cut finds it. No other compound was checked.", "doubts": ["Some of these results are doubtful; see the notes after them."], "with_the_guest_in_its_lowest_form_on_or_just_under_either_face": {"form": "1.5 Å beyond the outermost plane of a face that ends in Al, with one Ni site left empty on the other face", "r²SCAN": {"site_without_the_guest": {"neighbours": "4 Al at a mean 2.36 Å and 3 Ni at a mean 2.69 Å"}, "guest_to_neighbours_A": {"Ni": [2.46], "Al": [2.82, 2.82, 2.83]}, "largest_move_of_the_host_A": 0.13, "guest_Bader_charge_e": -0.36, "change_in_work_function_eV": -0.49, "segregation_energy_eV": -1.85}, "change_in_work_of_separation_eV_per_guest": {"r²SCAN": -1.53, "RPBE": -1.53}, "at_this_coverage": {"r²SCAN": {"J_m2": -0.43, "percent_of_the_clean_work": -11.7}}}, "with_the_guest_left_where_that_cut_finds_it": "the same form", "notes_on_the_results": {"doubts": ["So its faces are metastable, and the value of a guest that disturbs them is unsure by up to about 0.7 eV."]}}, "structure": {"about": "The lowest form at the boundary, relaxed in r²SCAN, in Å, from the guest outwards. The boundary is normal to z.", "cell": [[8.1, 0.0, 0.0], [4.05, 7.015, 0.0], [0.0, 0.0, 27.127]], "atoms": "Ag 0.00 0.00 0.00; Ni 0.00 0.00 2.43; Al 0.00 0.00 -2.51; Al 2.11 1.22 -0.72; Al 0.00 -2.43 -0.73; Al -2.11 1.22 -0.73; Al 0.00 2.47 1.16; Al 2.14 -1.24 1.16; Al -2.14 -1.24 1.16; Ni 2.03 -1.17 -1.49; Ni 0.00 2.34 -1.49; Ni -2.03 -1.17 -1.49; Al -2.03 1.17 2.89; Al 0.00 -2.34 2.89; Al 2.03 1.17 2.89; Ni 2.02 1.17 -3.21; Ni -2.03 1.17 -3.21; Ni 0.00 -2.34 -3.21; Ni -2.03 -3.50 -0.07; Ni -4.05 -0.01 -0.07; Ni -2.02 -1.17 3.73; Ni 0.00 2.33 3.73; Ni 2.02 -1.17 3.73; Al 0.00 2.33 -4.03; Al 2.02 -1.17 -4.03; Al -2.03 -1.17 -4.03; Ni -4.05 0.00 2.31; Ni -2.02 -3.51 2.31; Al 0.00 0.00 4.72; Al -4.05 -0.01 -2.44; Al -2.04 -3.50 -2.44; Al -4.05 -2.34 -0.72; Al 4.05 2.34 1.12; Ni 4.05 2.34 -1.53; Ni -0.01 0.00 -4.93; Al -4.05 -2.34 2.96; Ni -4.05 -2.34 -3.24; Ni 2.03 1.17 5.43; Ni -2.03 1.17 5.43; Ni 0.00 -2.35 5.43; Ni 4.05 2.34 3.70; Al 2.02 1.17 -5.69; Al -2.03 1.17 -5.70; Al -0.01 -2.34 -5.70; Al 4.05 2.34 -4.03; Al 2.02 3.51 4.66; Al 4.05 0.00 4.66; Ni 2.02 3.51 -4.89; Ni 4.04 -0.01 -4.89; Al 0.00 2.34 6.25; Al 2.02 -1.17 6.25; Al -2.03 -1.17 6.25; Ni 2.02 -1.17 -6.50; Ni 0.00 2.33 -6.50; Ni -2.03 -1.17 -6.50; Ni -6.06 -3.50 -0.07; Ni -0.01 0.00 7.13; Ni -4.05 -2.34 5.44; Al -0.01 0.00 -7.37; Al -4.06 -2.34 -5.70; Ni -6.07 -3.51 2.31; Al -6.07 -3.50 -2.44; Al 4.05 2.34 6.24; Ni 4.04 2.34 -6.49; Ni 4.04 0.00 7.11; Ni 2.02 3.50 7.11; Al 2.02 1.17 7.91; Al -2.03 1.17 7.91; Al -0.01 -2.34 7.91; Al 2.02 3.50 -7.36; Al 4.04 0.00 -7.36; Al 6.07 3.51 4.66; Ni 2.02 1.17 -8.18; Ni -0.01 -2.34 -8.18; Ni -2.03 1.17 -8.18; Ni 6.07 3.51 -4.89; Ni 0.00 2.33 8.72; Ni 2.02 -1.17 8.72; Ni -2.03 -1.17 8.72; Al -4.06 -2.34 7.92; Al -0.01 2.33 -8.94; Al 2.02 -1.17 -8.94; Al -2.03 -1.17 -8.94; Ni -4.06 -2.34 -8.18; Al -0.01 0.00 9.58; Ni -0.01 -0.01 -9.88; Ni 4.05 2.34 8.71; Ni 6.07 3.50 7.11; Al 4.04 2.33 -8.94; Al 6.07 3.50 -7.36; Al 4.04 0.00 9.57; Al 2.02 3.50 9.57; Ni 2.02 1.17 10.40; Ni -0.01 -2.34 10.40; Ni -2.03 1.17 10.40; Ni 2.01 3.50 -9.88; Ni 4.04 -0.01 -9.88; Al 2.01 1.16 -10.70; Al -0.01 -2.34 -10.70; Al -2.04 1.16 -10.70; Ni -4.06 -2.34 10.39; Al 2.02 -1.17 11.16; Al -0.01 2.33 11.16; Al -2.03 -1.17 11.16; Ni 2.01 -1.18 -11.27; Ni -0.01 2.33 -11.27; Ni -2.04 -1.18 -11.27; Al -4.06 -2.34 -10.70; Al 6.07 3.50 9.57; Al 4.04 2.33 11.16; Ni -0.01 -0.01 12.10; Ni 6.06 3.50 -9.88; Ni 4.04 2.33 -11.27; Al -0.01 -0.01 -12.45; Ni 2.01 3.50 12.10; Ni 4.04 -0.01 12.10; Al 4.04 -0.01 -12.45; Al 2.01 3.50 -12.45; Al 2.01 1.16 12.91; Al -0.01 -2.34 12.91; Al -2.04 1.16 12.91; Ni 2.01 -1.18 13.49; Ni -0.01 2.33 13.49; Ni -2.04 -1.18 13.49; Al -4.06 -2.34 12.91; Ni 6.06 3.50 12.10; Ni 4.04 2.33 13.49; Al 6.06 3.50 -12.45"}, "run_times": ["relaxations with the learned potential PET-MAD, which propose the guest's sites, 3 runs (128 atoms): 54 to 62 s each on 16 vCPUs (Intel Xeon).", "r²SCAN relaxation, 12 runs (128 atoms): 86 to 536 s each on 8 vCPUs (AMD EPYC, AMD EPYC 9755, Intel Xeon, Intel Xeon 6975P-C).", "r²SCAN single point, with a search for lower electronic states, in the DFT code, 2 runs (128 atoms): 30 to 35 s each on one H200.", "PBEsol stresses of the perfect crystal, for its lattice, in the DFT code (2 atoms): 5 s on 16 vCPUs (AMD EPYC).", "PBEsol single point, with a search for lower electronic states, in the DFT code, 3 runs (128 atoms): 20 to 29 s each on one H100.", "PBEsol single point, with a search for lower electronic states, in the DFT code, 3 runs (128 atoms): 56 to 229 s each on 16 vCPUs (AMD EPYC).", "RPBE stresses of the perfect crystal, for its lattice, in the DFT code (2 atoms): 7 s on 16 vCPUs (AMD EPYC).", "RPBE single point, with a search for lower electronic states, in the DFT code (128 atoms): 27 s on one H200.", "RPBE single point, with a search for lower electronic states, in the DFT code, 3 runs (128 atoms): 88 to 307 s each on 16 vCPUs (AMD EPYC).", "r²SCAN single point, with a search for lower electronic states, in the DFT code, 6 runs (128 atoms): 340 to 1,092 s each on 16 vCPUs (AMD EPYC, Intel Xeon).", "RPBE single point, with a search for lower electronic states, in the DFT code, 2 runs (128 atoms): 26 to 36 s each on one H100."]}